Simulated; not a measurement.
{"formula": "KFe2As2", "space_group": "I4/mmm", "property": "magnetic ordering temperature, exchange couplings and magnons", "method": {"name": "r²SCAN linear response, with a classical Monte Carlo", "program": "The DFT code and UppASD 6.0.2", "known_error": "On insulators it came within a fifth of the measured ordering temperature for 10 of 16 in our first test, but within a quarter for only 3 of 11 in a second, where it gave 0.5 to 5 times the measured one."}, "notes": ["The spins are turned slightly, with all the electrons free to relax, and the energy is mapped on E = −Σ J e·e over pairs of unit vectors, so a positive J favours parallel spins.", "The response is on a k-mesh of 81 points, with 212 empty bands and a smearing of 0.05 eV.", "The Curie–Weiss temperature is much rougher than an ordering temperature, and can have the wrong sign where couplings compete.", "With the same couplings, quantum spins S would have mean-field and Curie–Weiss temperatures (S + 1)/S times as large as these classical ones.", "For Cr, Mn, Fe and Ni, r²SCAN's couplings are about 1.1 to 1.7 times too strong (judging by Alaei et al., arXiv:2504.15764). Classical spins order too low, which partly hides that in the temperature.", "The remaining notes are on the crystal's structure and ground state.", "In square sheets of Fe in tetrahedra, r²SCAN gives moments that are too large, and often a gap. Real crystals with such sheets are mostly metals, with smaller moments or, as in FeSe and LiFeAs, no magnetic order.", "r²SCAN can choose the wrong magnetic order, or give one to a crystal that really has none."], "caution": "Some of these results are doubtful; see the notes after them.", "structure": {"cell": {"a": 3.928, "c": 14.02}, "sites": [["K", "2a", 0, 0, 0], ["Fe", "4d", 0, 0.5, 0.25], ["As", "4e", 0, 0, 0.3516]], "relaxed_in": "r²SCAN", "starting_structure": "a calculated one from the Materials Project"}, "values": {"neel_temperature_K": null}, "ground_state": {"method": "r²SCAN", "program": "dft", "energy_above_hull_meV_per_atom": 0, "magnetic_order": "antiferromagnetic"}, "notes_on_the_results": {"notes": ["None of the figures below is given as a value, since r²SCAN gives its sheets of Fe a gap and moments that are probably false, and with those it orders FeTe at ten times its measured temperature.", "In this calculation it is an insulator. That is judged on a k-mesh, between whose points so narrow a gap may close. Its spins are Fe 3.08 μB, with what they induce around them.", "The chief couplings in meV, each with the first atom's number of such neighbours and how their spins lie: Fe–Fe −129.7 (3 at 2.78 Å, opposed), +71.9 (1 at 2.78 Å, parallel), −37.8 (4 at 3.93 Å, half opposed), −9.4 (2 at 5.55 Å, parallel), −2.6 (2 at 5.55 Å, opposed), +7.4 (2 at 6.21 Å, parallel), −0.1 (6 at 6.21 Å, 33% opposed), −1.6 (2 at 7.01 Å, opposed).", "All of one atom's couplings add up to: Fe +475 meV. In such a sum each counts as positive where it favours this order. The model fades them out between 7 and 14 Å, and each sum is of the faded ones, though the chief couplings are given whole. Pairs that the crystal's symmetry relates have different couplings in this order, which no Heisenberg model on a rigid lattice would give. One cause may be that the order strains the cell, so that the pairs' lengths differ from those listed by up to 0.16 Å. The couplings are therefore averaged for all but the magnons, and then add up to: Fe +167 meV. In the model, parallel spins lie 321 meV per spin above this order, with the structure held.", "In the model this order is stable against every small turn, so no spiral, canting or other order lies lower.", "In a classical Monte Carlo (UppASD) it orders at 160 K, against 646 K in mean field. Couplings that oppose this order cancel 51% of those that favour it. The Monte Carlo's figure is sensitive to errors in that share. The Curie–Weiss temperature is −1840 K.", "Magnons, by UppASD's linear spin-wave theory without anisotropy: their band is 373 meV wide, and long waves travel at 90 km/s in the fastest direction and 30 in the slowest. The highest magnons lie above this calculation's gap of about 0.12 eV, though the theory assumes that they lie far below the electrons' own excitations. So their bandwidth may be far too high.", "The remaining notes are on the crystal's structure and ground state.", "In its magnetic order, a distortion strains the crystal by up to 1.7% and shifts atoms by up to 0.06 Å, which is averaged out in the structure that is given."]}, "run_times": {"this_property": ["r²SCAN single point (20 atoms, 48 k-points, spin-polarised, light settings): 30 s on 4 vCPUs (AMD EPYC).", "r²SCAN single point with exchange couplings (20 atoms, 81 k-points, spin-polarised): 15 min on 16 vCPUs (AMD EPYC).", "UppASD, classical Heisenberg Monte Carlo temperature scan with the model's ground state and spin waves (8 spins and 800 couplings per cell, supercells of some thousands of spins): 17 s on 16 vCPUs (Intel Xeon).", "Together these used 4.1 vCPU-hours."]}}